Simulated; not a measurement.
{"formula": "SrHfP2", "space_group": "R3m", "property": "band gap", "method": {"name": "HSE06, without phonons or spin–orbit coupling, but for the values that name the coupling", "program": "dft", "known_error": "In our tests HSE06 closed several narrow gaps, of up to 0.3 eV, and an optical one of 0.75 eV. A zero can also be false where the real crystal has a lower symmetry."}, "structure": {"cell": {"a": 3.881, "c": 21.158}, "sites": [["Sr", "3a", 0, 0, 0], ["Hf", "3a", 0, 0, 0.1709], ["P", "3a", 0, 0, 0.5719], ["P", "3a", 0, 0, 0.7678]], "relaxed_in": "r²SCAN", "starting_structure": "a calculated one from the Alexandria database"}, "values": {"band_gap_eV": 0.0, "band_gap_with_spin_orbit_eV": 0.0}, "ground_state": {"method": "r²SCAN", "program": "dft", "energy_above_hull_meV_per_atom": 79, "band_gap_eV": 0.0, "band_gap_with_spin_orbit_eV": 0.0, "magnetic_order": "none"}, "notes_on_the_results": {"notes": ["The valence and conduction bands overlap, by at least 0.15 eV.", "When HSE06 is made self-consistent with spin–orbit coupling, any gap is still under 0.05 eV.", "The remaining notes are on the crystal's structure and ground state.", "The crystal lies 79 meV per atom above another structure of this formula, one from Alexandria in space group R-3m."]}, "run_times": {"this_property": ["HSE06 single point with band energies (4 atoms, 196 k-points, bands at 2 k-points): 21 s on 16 vCPUs (Intel Xeon).", "HSE06+SOC single point with band energies (4 atoms, 196 k-points, bands at 1 k-point): 2.0 min on 16 vCPUs (Intel Xeon).", "Together these used 38 vCPU-minutes."]}}